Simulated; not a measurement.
{"formula": "Y4PdGe8", "space_group": "Pmm2", "property": "optical response and colour of a metal", "method": {"name": "r²SCAN", "program": "dft", "known_error": "In our tests on 21 metals, its reflectance near 633 nm missed the measured one by 4 percentage points in the median, but by 19 to 28 in copper, TiN and AuAl₂, and in an earlier test by 38 in VN."}, "notes": ["The spectrum is that of independent particles, without local fields or spin–orbit coupling. The free electrons' damping isn't calculated, but taken as 0.1 eV. The transitions between bands are smeared by 0.1 eV, and their lifetimes, which would smooth peaks and dips, are left out.", "A reflectance is a flat surface's at normal incidence, and the colour is that of its mirror reflection in daylight. They and ε are means over polarisations. The film is free-standing and has that mean ε, and the sunlight is AM1.5G. The sphere is far smaller than the wavelength, and a value for a range is a mean over photon energy.", "The lowest plasmon is taken as the first energy at which ε₁ rises through zero with an ε₂ under 2, or under 5 if that zero is sharp. The strongest peak of energy loss can lie far higher. Over 8 eV ε₁ often grazes zero, so the plasmon can be many eV wide, and another zero could have counted. Its energy hasn't been tested against measurement."], "values": {"unscreened_plasma_energy_of_free_electrons_eV": 4.23, "least_unscreened_plasma_energy_over_polarisations_eV": 1.89, "polarisation_of_plasmon_and_onset": "along a", "lowest_plasmon_eV": 15.36, "interband_onset_eV": null, "reflectance_percent": {"450 nm": 49, "550 nm": 51, "633 nm": 52, "650 nm": 52}, "permittivity_at_633_nm": {"ε1": -0.44, "ε2": 18}, "interband_ε2": {"0.5 eV": 55, "0.75 eV": 40, "1 eV": 26, "1.25 eV": 23, "1.5 eV": 22, "2 eV": 17, "3 eV": 13, "5 eV": 9.6}, "plasmonic_quality_−ε1/ε2_at_633_nm": 0.02, "colour_CIELAB": {"L*": 77, "a*": 0, "b*": 2, "C*": 2}, "sunlight_absorbed_by_an_opaque_piece_percent": 43, "daylight_through_a_10_nm_film_percent": 27, "width_of_hyperbolic_range_eV": 0.0, "absorption_of_a_small_sphere_in_water_um2_per_um3": {"400 to 700 nm": 16, "700 to 1350 nm": 6.2}, "mean_interband_ε2_from_800_to_2500_nm": 30}, "structure": {"cell": {"a": 3.952, "b": 4.049, "c": 16.918}, "sites": [["Y", "1a", 0, 0, 0], ["Y", "1b", 0, 0.5, 0.4867], ["Y", "1c", 0.5, 0, 0.2094], ["Y", "1d", 0.5, 0.5, 0.6993], ["Pd", "1a", 0, 0, 0.7753], ["Ge", "1a", 0, 0, 0.3516], ["Ge", "1a", 0, 0, 0.6316], ["Ge", "1b", 0, 0.5, 0.1544], ["Ge", "1b", 0, 0.5, 0.8658], ["Ge", "1c", 0.5, 0, 0.5403], ["Ge", "1c", 0.5, 0, 0.8663], ["Ge", "1d", 0.5, 0.5, 0.0612], ["Ge", "1d", 0.5, 0.5, 0.3447]], "relaxed_in": "r²SCAN", "starting_structure": "a calculated one from the Alexandria database"}, "ground_state": {"method": "r²SCAN", "program": "dft", "energy_above_hull_meV_per_atom": 51, "magnetic_order": "none"}, "notes_on_the_results": {"notes": ["The free electrons' plasma energy is 4.23 eV (5.2 along a, 4.9 along b and 1.9 along c). The plasmon is given for light polarised along a, where the crystal conducts best. That polarisation's ε₁ first rises through zero at 1.43 eV, but with an ε₂ of 26 that is too damped to count as a plasmon. The lowest zero that is sharp, or has little loss, is the plasmon at 15.36 eV.", "For light polarised along a, the ε₂ of the transitions between bands is already over 1 at 0.3 eV, the lowest energy that is looked at, so no onset is given. A clear window, in which it stays under 1 just above the plasmon, is looked for only where the plasmon lies under 5 eV.", "At 633 nm, by axis, ε is −5.7 + 20i along a, −0.68 + 20i along b and 5.0 + 13i along c. Depending on the polarisation, it reflects 60% along a, 54% along b and 42% along c, a contrast of 18 points.", "The absorption of a small sphere of it in water has no strong, clear peak between 0.5 and 5 eV, but rises to 55 μm² per μm³ by 5 eV. The sphere's plasmon needs ε₁ near −3.5 and a small ε₂.", "From 1.53 eV to 4.61 eV, ε₁ is negative for one polarisation and positive for another, and that is the widest of several such stretches. But to count as hyperbolic it has to be larger in size than ε₂ in both, and no such range is 0.05 eV wide. Within that stretch it comes nearest at 2.00 eV, where ε is −5.6 + 19i along a, −1.3 + 20i along b and 5.4 + 13i along c."]}, "run_times": {"this_property": ["r²SCAN single point with independent-particle optics (13 atoms, 224 k-points, 112-point k-mesh for the optics, 192 bands, k·p interpolation between the k-points): 3.3 min on 4 vCPUs (AMD EPYC)."]}}